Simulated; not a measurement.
{"formula": "LaNbRu2", "space_group": "P4/mmm", "property": "Mössbauer parameters", "of": {"nucleus": "99Ru"}, "method": {"name": "r²SCAN", "program": "dft", "known_error": "In our tests its isomer shifts missed 11 measured ones by 0.06 mm/s on average, of a range of 1.9."}, "notes": ["The parameters are for atoms at rest. Velocities are for the γ ray of 89.4 keV. The coupling is eQVzz, for the excited level's tabulated quadrupole moment Q of +231 mb (Stone, IAEA, INDC(NDS)-0833, 2021).", "The isomer shift is against Ru metal, from the density at the nucleus by a straight line that is fitted to the measured shifts of 11 sites. Four of those are complex ions, which we calculated in salts of our own choice. We haven't compared this nucleus's calculated couplings with measured ones."], "structure": {"cell": {"a": 3.191, "c": 7.375}, "sites": [["La", "1a", 0, 0, 0], ["Nb", "1b", 0, 0, 0.5], ["Ru", "2h", 0.5, 0.5, 0.3008]], "relaxed_in": "r²SCAN", "starting_structure": "a calculated one from the Alexandria database"}, "values": {"sites": {"Ru": {"isomer_shift_mm_per_s": 0.0, "quadrupole_coupling_mm_per_s": 0.16, "Vzz_1e21_V_per_m2": 2.11, "asymmetry": 0, "Vzz_axis": "along c (towards a neighbouring Ru)"}}}, "ground_state": {"method": "r²SCAN", "program": "dft", "energy_above_hull_meV_per_atom": 104, "magnetic_order": "none"}, "notes_on_the_results": {"notes": ["By Löwdin's projections, Ru's d orbitals hold 7.37 electrons, and dxy + dx²−y² − (dxz + dyz)/2 − dz² is −0.08, with z along the axis of Vzz. These counts move charge from anions to cations, so they compare only between sites with like neighbours, and to about 0.03 electron. A positive imbalance makes Vzz more positive, but uneven p orbitals, which aren't counted, often outweigh it."]}, "run_times": {"this_property": ["r²SCAN single point with electric field gradients (4 atoms, 13,520 k-points): 12 s on 16 vCPUs (AMD EPYC).", "r²SCAN single point with electric field gradients (4 atoms, 5,184 k-points): 16 s on 4 vCPUs (AMD EPYC).", "r²SCAN single point (4 atoms, 2,700 k-points): 11 s on 4 vCPUs (AMD EPYC).", "Together these used 5.0 vCPU-minutes."]}}